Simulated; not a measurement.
{"formula": "Y8P3SeS4", "space_group": "R-3m", "property": "Bader charges", "method": {"name": "r²SCAN, with Bader's analysis of the density", "program": "our DFT code", "known_error": "In our tests on over 100 crystals, our DFT code's and VASP's mean charges of an element differed by 0.01 e in the median, and by about 0.3 e at most, in perchlorates, where our DFT code's match a calculation with all the electrons."}, "notes": ["Sites are numbered by element in the order of the structure's list, and are given only where an element's atoms differ by 0.05 e or more.", "A Bader charge is not an oxidation state: in a salt it's usually smaller, and in an alloy it also counts how the atoms share the space.", "Our own script averages the atoms' charges, and gives any maximum of the density on a bond between two like atoms of a non-metal or metalloid to those atoms.", "Electrons between the atoms, as in an electride, count as an atom's unless the density has a maximum there."], "structure": {"cell": {"a": 7.96, "c": 19.404}, "sites": [["Y", "6c", 0, 0, 0.2469], ["Y", "18h", 0.1606, 0.8394, 0.0841], ["P", "9d", 0.5, 0, 0.5], ["Se", "3b", 0, 0, 0.5], ["S", "3a", 0, 0, 0], ["S", "9e", 0.5, 0, 0]], "relaxed_in": "r²SCAN", "starting_structure": "a calculated one from the Alexandria database"}, "values": {"mean_charges_e": {"Y": 1.78, "P": -2.06, "Se": -1.55, "S": -1.63}, "charges_of_unlike_sites_e": {"S1": -1.71, "S2": -1.6}, "mean_basin_volumes_Å3": {"Y": 15.3, "P": 30.0, "Se": 30.3, "S": 28.1}}, "ground_state": {"method": "r²SCAN", "program": "our DFT code", "energy_above_hull_meV_per_atom": 8, "magnetic_order": "none"}, "run_times": {"this_property": ["Our DFT code, r²SCAN single point with Bader charges (16 atoms, 676 k-points): 20 s on 16 vCPUs (AMD EPYC)."]}}